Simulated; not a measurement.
{"formula": "TbOF", "space_group": "R-3m", "property": "orbital make-up of the electronic states", "method": {"name": "r²SCAN, with Löwdin's projections of the states", "program": "our DFT code", "known_error": "In our tests on 61 crystals, our DFT code and VASP agreed within 0.05 eV on a centre and 1 point on a share nine times in ten, but another choice of orbitals often changes a share by 10 to 60% of itself, and typically moves a centre by 0.1 eV, or by 0.3 for an early metal's d and 0.7 for a metal's p."}, "notes": ["Our DFT code projects the states on free atoms' orbitals, made orthogonal by Löwdin's method, and our own script averages over energy, so counts and shares are approximate.", "A shell's centre is the mean energy of the middle 80% of its filled states, over all its element's atoms, and its marks are the means around their 10% and 90% points. Its count includes its share of the bonds, so a formally empty shell has one too.", "What a shell has below the lowest energy that is counted, as in the 2s bands of N, O and F, is left out, so its count can be short.", "Energies are from the valence-band top, and states are counted down to −12 eV. A shell may have gaps between its marks, so its centre is a mean and needn't be a level. Weight in a distant band can pull a mark far out, and the centre too.", "The shares of the highest filled and the lowest empty state are means over any states that are degenerate with them. Those within 0.3 eV can differ, since a flatter band nearby can outweigh that state.", "The rest of the states lies in shells that aren't named, such as most elements' outer s, or in no orbital, as between the atoms. Most metals' empty p shells aren't projected on, so their neighbours' counts and shares take in part of that weight.", "The d shell of Tb is wide enough to take in part of the neighbours' states, so its weight in the filled states can be too high.", "The remaining notes are on the crystal's structure and ground state.", "Tb is calculated as trivalent, with its 4f electrons held in the core, so their moment and levels are left out. Its PAW file is pslibrary's, regenerated with an added f projector that was set by agreement with VASP.", "The gap in r²SCAN is usually too narrow, but the 4f levels that are left out, above all Pr's and Tb's, can really lie inside a wide gap, and make the real one narrower still."], "caution": "The crystal's structure or ground state is in some doubt; see the notes after the results.", "values": {"filled_shells": {"Tb 5d": {"electrons_per_atom": 1.1, "centre_eV": -2.52, "lower_mark_eV": -4.7, "upper_mark_eV": -0.7}, "O 2p": {"electrons_per_atom": 4.9, "centre_eV": -1.15, "lower_mark_eV": -2.4, "upper_mark_eV": -0.3}, "F 2p": {"electrons_per_atom": 5.6, "centre_eV": -3.97, "lower_mark_eV": -4.8, "upper_mark_eV": -2.5}}, "shares_within_0.3_eV_of_the_valence_band_top_percent": {"O 2p": 91, "Tb 5d": 4, "F 2p": 2, "the rest": 3}, "shares_within_0.3_eV_of_the_conduction_band_bottom_percent": {"Tb 5d": 82, "O 2p": 12, "F 2p": 2, "the rest": 3}, "shares_of_the_highest_filled_state_percent": {"O 2p": 94, "Tb 5d": 2, "F 2p": 1, "the rest": 3}, "shares_of_the_lowest_empty_state_percent": {"Tb 5d": 84, "O 2p": 11, "F 2p": 2, "the rest": 3}}, "structure": {"cell": {"a": 3.814, "c": 18.974}, "sites": [["Tb", "6c", 0, 0, 0.2417], ["O", "6c", 0, 0, 0.1213], ["F", "6c", 0, 0, 0.3696]], "relaxed_in": "r²SCAN", "starting_structure": "a calculated one from the Materials Project"}, "ground_state": {"method": "r²SCAN", "program": "our DFT code", "energy_above_hull_meV_per_atom": 0, "magnetic_order_without_4f_moments": "none"}, "notes_on_the_results": {"notes": ["The remaining notes are on the crystal's structure and ground state.", "Learned potentials relaxed some other structures of this formula and put them higher, and DFT didn't calculate them, so one may still be lower."]}, "run_times": {"this_property": ["Our DFT code, r²SCAN single point with density of states (6 atoms, 8×8×8 k-mesh, 17×17×17 k-mesh for the density of states): 9 s on 16 vCPUs (AMD EPYC)."]}}